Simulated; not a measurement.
{"formula": "Fe2CrCl8", "space_group": "Cm", "property": "electric field gradients and quadrupole couplings", "method": {"name": "r²SCAN+U+rVV10 (U = 2.5 eV on Fe and 1 eV on Cr)", "program": "dft", "known_error": "In our tests on 74 crystals, none a known magnet or with a U, 83 quadrupole couplings lay typically 10% from the measured ones, but small ones can be far off, and in four salts with nearly degenerate d orbitals Fe's Mössbauer splittings were mostly 1.6 to 3 times too large."}, "notes": ["The gradients are for atoms at rest. Vzz is the tensor's principal value of largest size. A coupling is the size of eQVzz/h, for the isotope's tabulated quadrupole moment Q (Stone, IAEA, INDC(NDS)-0833, 2021). A site's number counts its element's sites in the structure's order.", "The gradients are those of the magnetic state, whose order, uneven filling of the orbitals or slight distortion can give a site a gradient or an asymmetry that the structure's symmetry forbids. Where it makes a site's atoms differ, the largest is given. An NQR line leaves out the hyperfine field of that order, which would split it.", "The remaining notes are on the crystal's structure and ground state.", "In our tests on five chlorides and bromides, the gap in r²SCAN with a U was up to 1.5 eV too narrow.", "r²SCAN+U+rVV10 can choose the wrong magnetic order, or give one to a crystal that really has none.", "With a U, an order of the d orbitals can distort a crystal far more than it really does."], "caution": "Some of these results are doubtful; see the notes after them.", "structure": {"cell": {"a": 13.233, "b": 6.968, "c": 5.962, "beta": 90.12}, "sites": [["Fe", "2a", 0, 0, 0], ["Fe", "2a", 0.3252, 0, 0.1641], ["Cr", "2a", 0.1583, 0, 0.5754], ["Cl", "2a", 0.31, 0, 0.7773], ["Cl", "2a", 0.4849, 0, 0.2653], ["Cl", "2a", 0.8441, 0, 0.9026], ["Cl", "2a", 0.9994, 0, 0.3765], ["Cl", "4b", 0.086, 0.2363, 0.8214], ["Cl", "4b", 0.2234, 0.2355, 0.3433]], "relaxed_in": "r²SCAN+U+rVV10 (U = 2.5 eV on Fe and 1 eV on Cr)", "starting_structure": "a calculated one from the Alexandria database"}, "values": {"sites": {"Fe1": {"Vzz_1e21_V_per_m2": 5.1, "asymmetry": 0.84}, "Fe2": {"Vzz_1e21_V_per_m2": 14.9, "asymmetry": 0.55}, "Cr": {"Vzz_1e21_V_per_m2": 0.59, "asymmetry": 0.3, "isotope": "53Cr", "quadrupole_coupling_size_MHz": 2.15, "highest_NQR_line_MHz": 1.09}, "Cl1": {"Vzz_1e21_V_per_m2": 13.6, "asymmetry": 0.67, "Vzz_axis": "at 38° to its shortest bond (to Fe)", "isotope": "35Cl", "quadrupole_coupling_size_MHz": 26.9, "highest_NQR_line_MHz": 14.4}, "Cl2": {"Vzz_1e21_V_per_m2": 8.5, "asymmetry": 0.1, "Vzz_axis": "towards a neighbouring Fe", "isotope": "35Cl", "quadrupole_coupling_size_MHz": 16.8, "highest_NQR_line_MHz": 8.41}, "Cl3": {"Vzz_1e21_V_per_m2": 9.27, "asymmetry": 0.09, "Vzz_axis": "towards a neighbouring Fe", "isotope": "35Cl", "quadrupole_coupling_size_MHz": 18.3, "highest_NQR_line_MHz": 9.17}, "Cl4": {"Vzz_1e21_V_per_m2": 12.0, "asymmetry": 0.88, "Vzz_axis": "at 25° to its shortest bond (to Fe)", "isotope": "35Cl", "quadrupole_coupling_size_MHz": 23.7, "highest_NQR_line_MHz": 13.3}, "Cl5": {"Vzz_1e21_V_per_m2": -11.2, "asymmetry": 0.31, "Vzz_axis": "at 90° to its shortest bond (to Fe)", "isotope": "35Cl", "quadrupole_coupling_size_MHz": 22.2, "highest_NQR_line_MHz": 11.3}, "Cl6": {"Vzz_1e21_V_per_m2": -10.8, "asymmetry": 0.92, "Vzz_axis": "at 90° to its shortest bond (to Cr)", "isotope": "35Cl", "quadrupole_coupling_size_MHz": 21.3, "highest_NQR_line_MHz": 12.1}}}, "ground_state": {"method": "r²SCAN+U+rVV10", "program": "dft", "energy_above_hull_meV_per_atom": 114, "magnetic_order": "ferrimagnetic", "kind_of_order_is_decided_in_this_method": false}, "notes_on_the_results": {"notes": ["By Löwdin's projections, Cl1's p orbital along the axis of Vzz holds 1.69 electrons, and the two across it 1.91 each on average; Cl4's p orbital along the axis of Vzz holds 1.71 electrons, and the two across it 1.87 each on average; Cl5's p orbital along the axis of Vzz holds 1.92 electrons, and the two across it 1.75 each on average. These counts move charge from anions to cations, so they compare only between sites with like neighbours, and to about 0.03 electron. In our tests such counts followed large changes of a gradient, but not always those of about 10%.", "Where the asymmetry is near 1, Vzz's sign and axis say little.", "The remaining notes are on the crystal's structure and ground state.", "The crystal's relaxation began in space group C2/m with 11 atoms in the primitive cell, and didn't keep that symmetry.", "The magnetic order is undecided, since the order that was lowest in rougher runs has no final run on this structure.", "The pattern of the opposed spins is in doubt, since the order that was lowest in rougher runs seems to lack a change of structure by which the ground state gained.", "The electrons with a U may settle in several states, and this is the lowest that a search found in this cell."]}, "run_times": {"this_property": ["r²SCAN+U+rVV10 single point with electric field gradients (11 atoms, 160 k-points, spin-polarised): 82 s on 16 vCPUs (Intel Xeon).", "r²SCAN+U+rVV10 single point (11 atoms, 160 k-points, spin-polarised): 69 s on 16 vCPUs (Intel Xeon).", "Together these used 40 vCPU-minutes."]}}